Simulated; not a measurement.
{"formula": "BiCuS2", "space_group": "Pnma", "property": "point defect", "of": {"defect": "F on S's site", "site": ["S", "4c", 0.377, 0.25, 0.6804]}, "method": {"name": "HSE06 supercell at one k-point, with the atoms held where r²SCAN+rVV10 left them after a search in PBEsol, and corrected for its size", "program": "VASP 6.6.1, with our DFT code for the band gap and the permittivities, and pydefect 0.10.1 for the correction", "known_error": "Twenty donors' levels were 0.13 eV from measured ones on average, but the eight deeper than 0.1 eV were 0.3 off and the worst 1.2."}, "notes": ["Charges from +1 to −1 were calculated, in a supercell of 64 atoms whose images lie 9.9 Å apart. There, at one mean-value k-point, away from Γ, VASP relaxed eleven defect structures with PBEsol, and then, with r²SCAN+rVV10, the best at each charge that the defect held. A relaxation stops, often at its first step in the second functional, once it is predicted to gain under 4 meV more in the first or 8 meV in the second, and that gain is counted. One that runs out of steps may have up to 50 meV left. The size correction (after Kumagai and Oba) uses a static permittivity of 17 to 38 by axis. Of two sites it is on the one that is lowest at a charge of +1, by 0.04 eV in PBEsol. Its other charges were started only there, and on another site its levels may differ.", "Only the nearest neighbours are listed, so longer bonds may be left out.", "A shallow level's depth isn't the hybrid's own, since the model takes its mass and permittivity from the study in r²SCAN.", "The remaining notes are on the crystal's structure and ground state.", "r²SCAN+rVV10 puts Cu's and Ag's filled d levels too high, so such a compound's gap is typically 0.6 to 1.1 eV too narrow, and can close.", "With spin–orbit coupling a gap in r²SCAN+rVV10 is usually too narrow, so it needn't be nearer the real one than the gap without."], "caution": "Some of these results are doubtful; see the notes after them.", "values": {"host_band_gap_eV": 1.3, "stable_charges": [1, 0], "further_charges_may_be_stable": true, "transition_levels": [{"charges": "+1/0", "above_valence_band_eV": 1.28, "below_conduction_band_eV": 0.01, "kind": "shallow donor"}]}, "structure": {"cell": {"a": 6.18, "b": 3.891, "c": 14.362}, "sites": [["Bi", "4c", 0.2323, 0.25, 0.0623], ["Cu", "4c", 0.2443, 0.25, 0.8285], ["S", "4c", 0.1389, 0.25, 0.4011], ["S", "4c", 0.377, 0.25, 0.6804]], "relaxed_in": "r²SCAN+rVV10", "starting_structure": "a measured one from the Crystallography Open Database"}, "ground_state": {"method": "r²SCAN+rVV10", "program": "our DFT code", "energy_above_hull_meV_per_atom": 0, "magnetic_order": "none"}, "notes_on_the_results": {"notes": ["VASP then ran HSE06 on two of the defect's structures and on the perfect cell, with the atoms held. Those are the states that were stable in r²SCAN or might become so, and the hybrid hasn't tested any other charge. The valence-band top is the perfect cell's highest level, moved by r²SCAN's step from its k-point to the true top, and the gap of 1.3 eV is HSE06's by our DFT code. These values leave out spin–orbit coupling, which narrows the ground state's gap by 0.17 eV.", "As the Fermi level rises through the gap, the defect's charge goes from +1 to 0. (+1/0) is shallow: no deeper state of its electron was found, and a hydrogen-like model with a calculated band mass of 0.53 free-electron masses binds it by roughly 0.015 eV. No negative state was found to be stable in the gap.", "Counting from the valence-band top, the study from r²SCAN+rVV10's energies, in the same gap, has (+1/0) shallow, about 0.015 eV from the conduction-band bottom by a hydrogen-like model.", "At a charge of +1, it has 2 Bi at 2.33 Å, where S had 2 Cu at 2.28 Å and 2 Bi at 2.67 Å (of which 2 Cu are now 3.07 to 3.13 Å away), and lies 0.6 Å off the site.", "In HSE06 some of the charge is in a band at a charge of 0, so that state is left out.", "At a charge of −1 the extra electrons spread widely from each of the search's usual starting structures that settled in PBEsol, whose conduction band lies too low. So four distorted starting structures were relaxed again at a k-point where that band lies 0.46 eV higher. The lowest structure that kept those electrons localised gave no such state back at the usual k-point, with its atoms held. A DX centre isn't ruled out.", "These further numbers aren't settled. A state at a charge of 0 isn't counted, since some of the charge is in a band. If it is counted, then by HSE06's own states, at +1 and 0, (+1/0) lies 0.27 eV below the conduction-band bottom. The energy of so spread an electron depends on the cell. At its one k-point, the perfect crystal's lowest empty level lies 0.00 eV above the conduction-band bottom, and the electron gains up to 0.09 eV by exchange with itself."]}, "run_times": {"this_property": ["Our DFT code, r²SCAN single point, 2 runs (16 atoms): 7 s (24 k-points) and 14 s (112 k-points) on 4 vCPUs (AMD EPYC).", "Our DFT code, r²SCAN single point with band energies, 2 runs (16 atoms, 80 k-points): 9 s (bands at 52 k-points) and 12 s (bands at 103 k-points) on 16 vCPUs (AMD EPYC).", "Our DFT code, r²SCAN single point with band energies, 2 runs (16 atoms): 16 s (80 k-points, bands at 22 k-points) and 18 s (64 k-points, bands at 4 k-points) on 4 vCPUs (AMD EPYC).", "Our DFT code, HSE06 single point with band energies (16 atoms, 64 k-points, bands at 5 k-points): 2.5 min on 32 vCPUs (AMD EPYC).", "Our DFT code, r²SCAN DFPT Γ-point phonons, permittivity and Born charges with their ground state (16 atoms, 80 k-points, 288-point k-mesh for the density and further k-points of its own for the field's response): 4.0 min on 16 vCPUs (AMD EPYC).", "pydefect, finite-size charge corrections, 12 runs: 2 to 3 s each on 4 vCPUs (AMD EPYC), summing to 34 s.", "Its runs, timed or not, include those on the perfect crystal, and the semilocal search for the defect's structures."]}}